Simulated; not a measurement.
{"formula": "CoGeO3", "space_group": "C2/c", "property": "phonon spectrum", "method": {"name": "harmonic phonons by finite displacements in r²SCAN+U", "program": "The DFT code for the forces and phonopy 4.13 for the interpolation, with our own scripts for the force constants and sums", "known_error": "In our tests of r²SCAN on magnetic insulators, mostly with a U, the highest optical frequency at Γ, without any longitudinal shift, was typically 1% from the measured one and at worst 35% (17 crystals), and the entropy, which lacks the spins' part, up to 22% too low (4)."}, "notes": ["The force constants are from frozen waves at 6 distinct wavevectors, on a superlattice that is at least 10 Å across.", "The LO–TO splitting is from Born charges and ε∞ found by perturbation theory with PBEsol+U, on the crystal as relaxed in PBEsol+U, with a U of 3.32 eV on Co, so the longitudinal modes and the highest frequency are less sure than the rest.", "The optical frequencies at Γ are without the shift of the longitudinal modes.", "The sums over the modes are given whether or not the crystal survives to each temperature, and leave out anharmonicity, thermal expansion and the spins' part.", "An instability between the calculated wavevectors could be missed, as could a weak one to a uniform strain.", "The Debye temperature is that of a Debye spectrum with the same mean frequency, and can lie far from the usual one, which rests on the sound waves.", "The dispersion's lines are in the reciprocal axes of the conventional cell, and run from Γ up to the wave that doubles the primitive cell. A point with * is interpolated, which is least sure for the lowest branches, and can make a real mode imaginary. At ζ = 0 the longitudinal modes have their shift for that direction.", "Wavevectors q are in the reciprocal axes of the conventional cell.", "The remaining notes are on the crystal's structure and ground state.", "A real form can lie above another if it is made at high pressure or temperature. DFT can also misrank two forms, as r²SCAN puts rutile above anatase, and hcp Co above bcc.", "In our tests on oxides, the gap in r²SCAN with a U missed measured ones by 0.5 eV on average, and was about as often too wide as too narrow.", "r²SCAN+U can choose the wrong magnetic order, or give one to a crystal that really has none."], "values": {"has_imaginary_modes": false, "highest_frequency_cm-1": 869, "optical_frequencies_at_gamma_cm-1": [102, 112, 135, 138, 146, 149, 160, 166, 168, 171, 194, 196, 206, 224, 227, 233, 251, 251, 256, 265, 266, 282, 282, 296, 297, 313, 319, 321, 334, 361, 376, 382, 389, 394, 398, 412, 414, 430, 458, 460, 464, 527, 554, 568, 582, 699, 700, 704, 711, 727, 766, 769, 779, 799, 806, 816, 818], "highest_longitudinal_frequency_at_gamma_cm-1": 849, "frequencies_at_zone_boundary_cm-1": {"q = (1/2, 1/2, 0)": [71, 74, 80, 88, 123, 137, 140, 148, 151, 158, 166, 174, 180, 184, 198, 200, 218, 227, 230, 234, 243, 258, 266, 269, 284, 284, 298, 303, 310, 325, 330, 347, 360, 370, 383, 390, 396, 400, 413, 429, 444, 448, 464, 471, 536, 557, 564, 592, 698, 700, 712, 714, 759, 765, 774, 787, 796, 803, 814, 859], "q = (1, 0, 0)": [89, 100, 102, 103, 104, 122, 138, 145, 152, 156, 174, 178, 184, 196, 199, 200, 211, 212, 222, 225, 225, 251, 253, 281, 288, 291, 298, 307, 334, 334, 335, 341, 353, 366, 379, 388, 395, 398, 420, 425, 427, 440, 477, 478, 524, 558, 561, 598, 698, 700, 716, 731, 746, 751, 785, 794, 795, 799, 801, 869], "q = (0, 0, 1/2)": [93, 93, 116, 116, 123, 123, 141, 141, 156, 156, 177, 177, 180, 180, 202, 202, 217, 217, 233, 233, 239, 239, 254, 254, 279, 279, 290, 290, 324, 324, 335, 335, 362, 362, 370, 370, 407, 407, 424, 424, 453, 453, 484, 484, 557, 557, 575, 575, 701, 701, 723, 723, 764, 764, 776, 776, 805, 805, 820, 820], "q = (1/2, 1/2, 1/2)": [105, 110, 113, 125, 126, 139, 140, 144, 157, 157, 160, 168, 179, 180, 200, 205, 212, 214, 226, 239, 240, 246, 252, 258, 267, 284, 307, 309, 314, 320, 328, 342, 350, 356, 367, 383, 398, 402, 416, 442, 449, 450, 459, 493, 550, 557, 577, 586, 699, 705, 720, 729, 754, 756, 775, 782, 805, 810, 814, 826], "q = (1, 0, 1/2)": [112, 112, 123, 123, 134, 134, 143, 143, 157, 157, 167, 167, 175, 175, 188, 188, 221, 221, 223, 223, 258, 258, 266, 266, 277, 277, 298, 298, 325, 325, 333, 333, 346, 346, 372, 372, 407, 407, 425, 425, 434, 434, 482, 482, 550, 550, 586, 586, 703, 703, 720, 720, 755, 755, 784, 784, 808, 808, 818, 818]}, "dispersion_cm-1": {"(ζ, 0, 0)": {"ζ = 0": [0, 0, 0, 102, 112, 136, 138, 146, 149, 160, 166, 168, 171, 196, 206, 206, 227, 233, 245, 251, 251, 256, 266, 282, 282, 294, 296, 297, 319, 321, 321, 334, 363, 376, 382, 389, 394, 398, 412, 414, 433, 458, 460, 464, 547, 554, 568, 582, 699, 700, 704, 711, 766, 769, 779, 791, 799, 816, 818, 835], "ζ = 1/2*": [56, 58, 98, 108, 116, 129, 132, 144, 148, 155, 156, 171, 186, 197, 198, 205, 218, 227, 228, 243, 249, 253, 263, 274, 280, 291, 302, 310, 314, 327, 332, 337, 366, 367, 378, 393, 397, 399, 412, 422, 430, 446, 466, 474, 539, 557, 561, 592, 698, 700, 713, 715, 759, 761, 784, 792, 798, 801, 811, 857], "ζ = 1": [89, 100, 102, 103, 104, 122, 138, 145, 152, 156, 174, 178, 184, 196, 199, 200, 211, 212, 222, 225, 225, 251, 253, 281, 288, 291, 298, 307, 334, 334, 335, 341, 353, 366, 379, 388, 395, 398, 420, 425, 427, 440, 477, 478, 524, 558, 561, 598, 698, 700, 716, 731, 746, 751, 785, 794, 795, 799, 801, 869]}, "(0, ζ, 0)": {"ζ = 0": [0, 0, 0, 102, 112, 135, 138, 146, 149, 160, 166, 169, 171, 194, 196, 210, 224, 227, 233, 251, 251, 257, 265, 269, 282, 282, 296, 297, 313, 319, 321, 334, 361, 376, 389, 394, 398, 403, 412, 430, 456, 458, 460, 478, 527, 554, 568, 593, 699, 700, 704, 727, 733, 766, 769, 786, 799, 806, 816, 849], "ζ = 1/2*": [52, 68, 101, 107, 108, 126, 133, 135, 146, 164, 175, 177, 179, 186, 197, 208, 214, 221, 223, 235, 244, 251, 265, 280, 285, 288, 300, 302, 311, 317, 328, 347, 364, 368, 381, 391, 396, 401, 414, 435, 441, 448, 471, 478, 525, 559, 565, 595, 698, 700, 710, 731, 733, 766, 774, 788, 795, 805, 810, 861], "ζ = 1": [89, 100, 102, 103, 104, 122, 138, 145, 152, 156, 174, 178, 184, 196, 199, 200, 211, 212, 222, 225, 225, 251, 253, 281, 288, 291, 298, 307, 334, 334, 335, 341, 353, 366, 379, 388, 395, 398, 420, 425, 427, 440, 477, 478, 524, 558, 561, 598, 698, 700, 716, 731, 746, 751, 785, 794, 795, 799, 801, 869]}, "(0, 0, ζ)": {"ζ = 0": [0, 0, 0, 102, 112, 137, 138, 146, 149, 160, 166, 168, 171, 196, 196, 206, 225, 227, 233, 251, 251, 256, 266, 266, 282, 282, 296, 297, 313, 319, 321, 334, 362, 376, 382, 394, 398, 412, 414, 416, 458, 460, 464, 472, 549, 554, 568, 582, 699, 704, 711, 719, 762, 766, 769, 779, 799, 816, 818, 828], "ζ = 1/4*": [54, 57, 109, 110, 126, 127, 131, 146, 148, 158, 164, 168, 175, 189, 190, 204, 210, 222, 240, 245, 248, 254, 260, 265, 271, 285, 289, 305, 319, 320, 334, 343, 357, 357, 372, 389, 390, 408, 421, 435, 449, 456, 474, 483, 546, 564, 567, 581, 701, 702, 717, 721, 761, 768, 769, 781, 800, 813, 816, 826], "ζ = 1/2": [93, 93, 116, 116, 123, 123, 141, 141, 156, 156, 177, 177, 180, 180, 202, 202, 217, 217, 233, 233, 239, 239, 254, 254, 279, 279, 290, 290, 324, 324, 335, 335, 362, 362, 370, 370, 407, 407, 424, 424, 453, 453, 484, 484, 557, 557, 575, 575, 701, 701, 723, 723, 764, 764, 776, 776, 805, 805, 820, 820]}}, "density_of_states": {"bin_width_cm-1": 50, "percent_of_modes": [0, 3, 11, 11, 10, 9, 9, 8, 8, 4, 1, 5, 0, 1, 6, 7, 5, 1]}, "mean_frequency_cm-1": 385, "mean_frequency_by_element_cm-1": {"Co": 206, "Ge": 295, "O": 476}, "debye_temperature_of_the_mean_frequency_K": 740, "widest_gap_cm-1": 99, "branch_groups": [{"branches": 44, "range_cm-1": [0, 495], "kinetic_energy_percent": {"O": 50, "Co": 27, "Ge": 23}}, {"branches": 4, "range_cm-1": [524, 598], "kinetic_energy_percent": {"O": 82, "Ge": 17}}, {"branches": 12, "range_cm-1": [697, 869], "kinetic_energy_percent": {"O": 88, "Ge": 12}}], "zero_point_energy_meV_per_atom": 71.7, "vibrational_free_energy_meV_per_atom": {"50 K": 72, "100 K": 70, "200 K": 62, "298 K": 47, "600 K": -34, "1000 K": -197}, "vibrational_entropy_J_per_K_mol_atoms": {"50 K": 0.8, "100 K": 4.0, "200 K": 11.5, "298 K": 18.1, "600 K": 32.7, "1000 K": 44.8}, "isochoric_heat_capacity_J_per_K_mol_atoms": {"50 K": 2.3, "100 K": 7.3, "200 K": 14.5, "298 K": 18.4, "600 K": 22.8, "1000 K": 24.1}, "isochoric_specific_heat_at_298_K_J_per_g_K": 0.514, "mean_on_site_force_constant_N_per_m": {"Co": 175, "Ge": 557, "O": 257}, "rms_displacement_along_one_axis_at_298_K_Å": {"Co": 0.074, "Ge": 0.064, "O": 0.079}, "rms_displacement_along_one_axis_at_0_K_Å": {"Co": 0.041, "Ge": 0.035, "O": 0.054}, "rms_displacement_by_axis_at_298_K_Å": {"Co": {"a": 0.083, "b": 0.071, "c": 0.069}, "Ge": {"a": 0.063, "b": 0.067, "c": 0.064}, "O": {"a": 0.081, "b": 0.081, "c": 0.077}}}, "structure": {"cell": {"a": 9.638, "b": 9.051, "c": 5.184, "beta": 101.18}, "sites": [["Co", "4e", 0, 0.0923, 0.25], ["Co", "4e", 0, 0.731, 0.25], ["Ge", "8f", 0.1984, 0.4063, 0.2875], ["O", "8f", 0.1176, 0.2564, 0.1178], ["O", "8f", 0.1172, 0.0908, 0.635], ["O", "8f", 0.139, 0.4326, 0.5931]], "relaxed_in": "r²SCAN+U (U = 2.3 eV on Co)", "starting_structure": "a measured one from the Crystallography Open Database"}, "ground_state": {"method": "r²SCAN+U", "program": "dft", "energy_above_hull_meV_per_atom": 12, "magnetic_order": "antiferromagnetic"}, "notes_on_the_results": {"notes": ["The zone's boundary is listed only where a wave doubles the cell. The softest mode there has 43% of its kinetic energy on Ge, 37% on Co and 21% on O.", "The forces are those of its calculated antiferromagnetic order at 0 K.", "The remaining notes are on the crystal's structure and ground state.", "Another structure of this formula, one built by analogy with a form of MnGeO₃, in space group R-3, lies 8 meV per atom below the crystal."]}, "run_times": {"this_property": ["r²SCAN+U single point, 139 runs (spin-polarised): from 56 s (40 atoms, 64 k-points) to 4.0 min (80 atoms, 32 k-points) on 16 vCPUs, summing to 5.7 h.", "PBEsol+U single point, 3 runs (40 atoms, spin-polarised): from 13 s (24 k-points) to 36 s (84 k-points) on 16 vCPUs (AMD EPYC), summing to 66 s.", "PBEsol+U search for the lowest filling of the orbitals (40 atoms, 6 k-points, spin-polarised, light settings): 3.6 min on 4 vCPUs (AMD EPYC).", "PBEsol+U relaxation (40 atoms, 24 k-points, spin-polarised, 6 steps): 32 s on 16 vCPUs (AMD EPYC).", "PBEsol+U single point with band energies, 2 runs (40 atoms, 84 k-points, spin-polarised): 29 s (bands at 10 k-points) and 36 s (bands at 47 k-points) on 16 vCPUs (AMD EPYC).", "PBEsol+U DFPT permittivity and Born charges with their ground state (40 atoms, 45 k-points, 96-point k-mesh for the field's response in a reduced basis, spin-polarised): 10 min on 32 vCPUs (AMD EPYC).", "phonopy, phonon spectrum and thermal properties from given force constants (20 atoms): 13 s on 4 vCPUs (Intel Xeon).", "phonopy, phonon density of states from given force constants (20 atoms): 5 s on 4 vCPUs (Intel Xeon).", "phonopy, phonon dispersion from given force constants (20 atoms): 2 s on 4 vCPUs (Intel Xeon).", "Together these used 98 vCPU-hours."]}}